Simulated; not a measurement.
{"formula": "Na2SrI4", "space_group": "Imma", "property": "relaxed structure and formation energy", "method": {"name": "r²SCAN+rVV10", "program": "our DFT code"}, "notes": ["A learned potential took the relaxation's first steps, and DFT finished it. No distortion of lower symmetry was looked for, except any that an order of spins or orbitals brings, so the crystal may be unstable against one.", "The values with spin–orbit coupling rest on a further run, with no atom moved. All the others leave it out. In our tests on six compounds, our DFT code and VASP differed by 0.01 eV per atom on average in the coupling's effect on the formation energy.", "The hull is built from a list of measured and predicted phases of these elements, in the same method. Most of those were relaxed by a learned potential and then loosely by DFT, which in a few left the potential's cell as it was.", "A label such as Na1 counts that element's sites, in the structure's order.", "The formation energy is relative to bcc Na, fcc Sr (ferromagnetic in r²SCAN+rVV10, unlike the real metal; the moments lower that metal by about 8 meV per Sr atom) and solid I₂.", "Our list of phases has no other structure of this formula, so none was compared.", "The gap of a halide in r²SCAN+rVV10 is typically 25 to 35% too narrow, by our tests.", "With spin–orbit coupling a gap in r²SCAN+rVV10 is usually too narrow, so it needn't be nearer the real one than the gap without."], "structure": {"cell": {"a": 9.239, "b": 9.67, "c": 13.109}, "sites": [["Na", "4c", 0.25, 0.25, 0.25], ["Na", "4e", 0, 0.25, 0.6439], ["Sr", "4a", 0, 0, 0], ["I", "8h", 0, 0.0237, 0.2472], ["I", "8i", 0.2416, 0.25, 0.0027]], "relaxed_in": "r²SCAN+rVV10", "before_relaxation": {"source": "a calculated one from the Alexandria database", "space_group": "Imma", "cell": {"a": 9.331, "b": 9.778, "c": 13.666}, "sites": [["Na", "4c", 0.25, 0.25, 0.25], ["Na", "4e", 0, 0.25, 0.6419], ["Sr", "4a", 0, 0, 0], ["I", "8h", 0, 0.0186, 0.2402], ["I", "8i", 0.2413, 0.25, 0.0058]]}}, "values": {"formation_energy_eV_per_atom": -1.634, "energy_above_hull_meV_per_atom": 40, "cohesive_energy_eV_per_atom": 3.07, "band_gap_eV": 4.42, "gap_is_direct": true, "least_direct_gap_eV": 4.42, "density_g_per_cm3": 3.64, "volume_Å3_per_atom": 41.82, "magnetic_order": "none", "formation_energy_with_spin_orbit_eV_per_atom": -1.618, "band_gap_with_spin_orbit_eV": 4.14, "least_direct_gap_with_spin_orbit_eV": 4.14, "dimensions_of_bonding": 3, "is_polar": false, "nearest_neighbours_Å": {"Na–I": 3.01, "Sr–I": 3.25}, "neighbours": {"Na1": "6 I (4 at 3.18 and 2 at 3.24 Å) [NaI₆ octahedron, angles 87 to 93°]", "Na2": "4 I (2 at 3.01 and 2 at 3.06 Å) [NaI₄ tetrahedron, angles 102 to 123°]", "Sr": "6 I (2 at 3.25 and 4 at 3.29 Å) [SrI₆ octahedron, angles 85 to 95°]", "I1": "3 Na (1 at 3.01 and 2 at 3.18 Å) and 1 Sr at 3.25 Å", "I2": "2 Na at 3.06 and 3.24 Å and 2 Sr at 3.29 Å"}, "lowest_mixture_of_other_formulas": [{"formula": "NaI", "space_group": "Fm-3m", "share_of_atoms": 0.571, "formation_energy_eV_per_atom": -1.472, "structure_is_from": "the Materials Project"}, {"formula": "SrI2", "space_group": "Pnma", "share_of_atoms": 0.429, "formation_energy_eV_per_atom": -1.944, "structure_is_from": "the Materials Project"}], "energy_above_that_mixture_meV_per_atom": 40}, "notes_on_the_results": {"notes": ["Through its 6 I, Na1 shares edges with 2 Na and 4 Sr, and corners with 6 Na (Na–I–Na 127°). Through its 4 I, Na2 shares corners with 6 Na (Na–I–Na 127°) and 6 Sr. Through its 6 I, Sr shares edges with 4 Na and 2 Sr, and corners with 6 Na.", "The relaxed crystal is itself among the listed phases, one from Alexandria.", "No moments survive from a start with parallel spins.", "The band gap is direct, at Γ."], "on_the_method": {"known_error": "On compounds with a large volume per atom in our tests, it missed measured formation enthalpies by 0.06 eV per atom and volumes by 1.7% on average. Its competing phases and elements may have used any of our builds. Put on one zero, their energies agreed within 0.13 meV per atom in nine of ten, but about one magnetic run in fifty ended in another state."}}, "run_times": {"relaxation_and_ground_state": ["The learned potential PET-MAD, first guess at the structure, which DFT may not use (14 atoms): 10 s on 4 vCPUs (AMD EPYC).", "Our DFT code, r²SCAN+rVV10 single point, 2 runs (14 atoms, 16 k-points): 16 s and 28 s (spin-polarised) on 4 vCPUs (Intel Xeon).", "Our DFT code, r²SCAN+rVV10 relaxation, 2 runs (14 atoms): 13 s (16 k-points, 7 steps) and 17 s (72 k-points, 2 steps) on 16 vCPUs (Intel Xeon).", "Our DFT code, r²SCAN+rVV10 single point with band energies (14 atoms, 16 k-points, bands at 43 k-points): 17 s on 16 vCPUs (Intel Xeon).", "Our DFT code, r²SCAN+rVV10 single point with band energies (14 atoms, 16 k-points, bands at 4 k-points): 18 s on 4 vCPUs (Intel Xeon).", "Our DFT code, r²SCAN+rVV10+SOC single point with band energies, 2 runs (14 atoms, 16 k-points): 28 s (bands at 10 k-points) and 39 s (with a search for the band edges over many further k-points) on 16 vCPUs (Intel Xeon).", "Together these used 35 vCPU-minutes."]}}